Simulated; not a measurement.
{"formula": "CaMgAu", "space_group": "P4/nmm", "property": "optical response and colour of a metal", "method": {"name": "r²SCAN", "program": "dft", "known_error": "In our tests on 21 metals, its reflectance near 633 nm missed the measured one by 4 percentage points in the median, but by 19 to 28 in copper, TiN and AuAl₂, and in an earlier test by 38 in VN."}, "notes": ["The spectrum is that of independent particles, without local fields or spin–orbit coupling. The free electrons' damping isn't calculated, but taken as 0.1 eV. The transitions between bands are smeared by 0.1 eV, and their lifetimes, which would smooth peaks and dips, are left out.", "A reflectance is a flat surface's at normal incidence, and the colour is that of its mirror reflection in daylight. They and ε are means over polarisations. The film is free-standing and has that mean ε, and the sunlight is AM1.5G. The sphere is far smaller than the wavelength, and a value for a range is a mean over photon energy. The dip is the lowest clear local minimum from 390 to 750 nm, and its place is only rough.", "r²SCAN puts the filled d bands of Au too high, so any transitions from them begin too low, in a true metal by some tenths of an eV.", "The lowest plasmon is taken as the first energy at which ε₁ rises through zero with an ε₂ under 2, or under 5 if that zero is sharp. The strongest peak of energy loss can lie far higher."], "caution": "The crystal's structure or ground state is in some doubt; see the notes after the results.", "values": {"unscreened_plasma_energy_of_free_electrons_eV": 5.42, "least_unscreened_plasma_energy_over_polarisations_eV": 4.1, "polarisation_of_plasmon_and_onset": "across c", "lowest_plasmon_eV": 4.18, "interband_onset_eV": null, "width_of_clear_window_above_plasmon_eV": 0.0, "reflectance_percent": {"450 nm": 71, "550 nm": 69, "633 nm": 69, "650 nm": 68}, "permittivity_at_633_nm": {"ε1": -12, "ε2": 14}, "dip_in_reflectance": {"wavelength_nm": 750, "reflectance_percent": 65}, "interband_ε2": {"0.5 eV": 60, "0.75 eV": 22, "1 eV": 21, "1.25 eV": 23, "1.5 eV": 16, "2 eV": 13, "3 eV": 4.1, "5 eV": 4.7}, "plasmonic_quality_−ε1/ε2_at_633_nm": 0.81, "colour_CIELAB": {"L*": 87, "a*": -1, "b*": 0, "C*": 1}, "sunlight_absorbed_by_an_opaque_piece_percent": 28, "daylight_through_a_10_nm_film_percent": 33, "width_of_hyperbolic_range_eV": 0.0, "absorption_of_a_small_sphere_in_water_um2_per_um3": {"400 to 700 nm": 30, "700 to 1350 nm": 5.2}, "mean_interband_ε2_from_800_to_2500_nm": 26}, "structure": {"origin_choice": 2, "cell": {"a": 4.339, "c": 7.628}, "sites": [["Ca", "2c", 0.25, 0.25, 0.355], ["Mg", "2a", 0.75, 0.25, 0], ["Au", "2c", 0.25, 0.25, 0.7692]], "relaxed_in": "r²SCAN", "starting_structure": "a calculated one from the Alexandria database"}, "ground_state": {"method": "r²SCAN", "program": "dft", "energy_above_hull_meV_per_atom": 26, "magnetic_order": "none"}, "notes_on_the_results": {"notes": ["The free electrons' plasma energy is 5.42 eV (6.0 across c and 4.1 along c). The plasmon is given for light polarised across c, where the crystal conducts best. With the transitions between bands, the lowest plasmon lies at 4.18 eV, where that polarisation's ε₁ rises through zero and ε₂, with the free electrons' part, is 1.5. By axis, the lowest plasmons are: 4.18 eV across c and 4.74 eV (a zero at 0.82 eV is too damped) along c.", "Up to 8 eV, the mean ε₂ of the transitions between bands has local peaks of 28 at 1.1 eV and 4.7 at 5.1 eV. For light polarised across c, the ε₂ of the transitions between bands is already over 1 at 0.3 eV, the lowest energy that is looked at, so no onset is given. It is over 1 at the plasmon, so no clear window, in which it would stay under 1, opens there.", "At 633 nm, depending on the polarisation, it reflects 71% across c and 64% along c, a contrast of 7 points.", "Between 0.5 and 5 eV, a small sphere of it in water absorbs with its most prominent peak at 3.52 eV, where its cross-section for each volume is 109 μm² per μm³ and ε is −2.7 + 2.5i for the polarisation that absorbs most. The sphere's plasmon needs ε₁ near −3.5 and a small ε₂.", "From 4.18 eV to 4.73 eV, ε₁ is negative for one polarisation and positive for another, and that is the widest of several such stretches. But to count as hyperbolic it has to be larger in size than ε₂ in both, and no such range is 0.05 eV wide. Within that stretch it comes nearest at 4.48 eV, where ε is 1.6 + 2.5i across c and −1.6 + 2.0i along c.", "The remaining notes are on the crystal's structure and ground state.", "The crystal lies 26 meV per atom above another structure of this formula, one from OQMD in space group Pnma."]}, "run_times": {"this_property": ["r²SCAN single point with independent-particle optics (6 atoms, 392 k-points, 196-point k-mesh for the optics, 93 bands, k·p interpolation between the k-points): 68 s on 4 vCPUs (Intel Xeon)."]}}